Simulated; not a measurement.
{"formula": "Gd6Co2Ga", "space_group": "Immm", "property": "orbital make-up of the electronic states", "method": {"name": "r²SCAN, with Löwdin's projections of the states", "program": "our DFT code", "known_error": "In our tests on 61 crystals, our DFT code and VASP agreed within 0.05 eV on a centre and 1 point on a share nine times in ten, but another choice of orbitals often changes a share by 10 to 60% of itself, and typically moves a centre by 0.1 eV, or by 0.3 for an early metal's d and 0.7 for a metal's p."}, "notes": ["Our DFT code projects the states on free atoms' orbitals, made orthogonal by Löwdin's method, and our own script averages over energy, so counts and shares are approximate.", "A shell's centre is the mean energy of the middle 80% of its filled states, over all its element's atoms, and its marks are the means around their 10% and 90% points. Its count includes its share of the bonds, so a formally empty shell has one too.", "r²SCAN puts Gd's filled 4f states about 3 eV too high, and its empty ones too low.", "Energies are from the Fermi level, and states are counted down to −12 eV, or −17 for Gd 5d, Ga 4s and Ga 4p. A shell may have gaps between its marks, so its centre is a mean and needn't be a level. Weight in a distant band can pull a mark far out, and the centre too.", "Densities of states are of both spins, and are converged to about 5%, except beside narrow peaks and in dips. Those at the Fermi level are averaged over about 0.1 eV, so beside a steep edge they take in its tail.", "The rest of the states lies in shells that aren't named, such as most elements' outer s, or in no orbital, as between the atoms. Most metals' empty p shells aren't projected on, so their neighbours' counts and shares take in part of that weight.", "The d shell of Gd is wide enough to take in part of the neighbours' states, so its weight in the filled states and at the Fermi level can be too high.", "These states are calculated without spin–orbit coupling, which would split Gd 4f.", "The remaining notes are on the crystal's structure and ground state.", "r²SCAN puts the magnetic metals Cr, Fe and Co too low in energy beside many of their compounds, so one that has been made can seem unstable, most of all where that element is among its competing phases.", "r²SCAN can give a metal moments that are too large, or that the real one lacks, and can choose the wrong order."], "caution": "The crystal's structure or ground state is in some doubt; see the notes after the results.", "structure": {"cell": {"a": 9.217, "b": 9.654, "c": 10.278}, "sites": [["Gd", "8l", 0, 0.3071, 0.235], ["Gd", "8m", 0.1862, 0, 0.1694], ["Gd", "8n", 0.285, 0.3181, 0], ["Co", "4g", 0, 0.1625, 0], ["Co", "4i", 0, 0, 0.3935], ["Ga", "2b", 0, 0.5, 0.5], ["Ga", "2d", 0.5, 0, 0.5]], "relaxed_in": "r²SCAN", "starting_structure": "a calculated one from the Open Quantum Materials Database"}, "values": {"filled_shells": {"Gd 5d": {"electrons_per_atom": 2.2, "centre_eV": -1.53, "lower_mark_eV": -3.5, "upper_mark_eV": -0.3}, "Gd 4f": {"electrons_per_atom": 7.0, "centre_eV": -5.35, "lower_mark_eV": -5.4, "upper_mark_eV": -5.3}, "Co 3d": {"electrons_per_atom": 7.8, "centre_eV": -2.02, "lower_mark_eV": -3.1, "upper_mark_eV": -0.8}, "Ga 4s": {"electrons_per_atom": 1.2, "centre_eV": -6.05, "lower_mark_eV": -6.6, "upper_mark_eV": -3.7}, "Ga 4p": {"electrons_per_atom": 2.5, "centre_eV": -1.5, "lower_mark_eV": -3.2, "upper_mark_eV": -0.4}}, "states_at_the_fermi_level_per_eV_per_atom": 0.55, "mean_states_per_eV_per_atom_in_ranges_from_the_fermi_level": {"−1.5 to 0 eV": 1.07, "−0.3 to 0 eV": 0.76, "0 to 0.3 eV": 0.6, "0 to 1.5 eV": 1.16}, "shares_at_the_fermi_level_percent": {"Gd 5d": 62, "Co 3d": 13, "Ga 4p": 8, "Gd 4f": 2, "the rest": 14}, "states_at_the_fermi_level_per_eV_per_atom_of_its_element": {"Gd 5d": 0.51, "Gd 4f": 0.02, "Co 3d": 0.33, "Ga 4s": 0.018, "Ga 4p": 0.39}}, "ground_state": {"method": "r²SCAN", "program": "our DFT code", "energy_above_hull_meV_per_atom": 9, "magnetic_order": "antiferromagnetic", "kind_of_order_is_decided_in_this_method": false}, "notes_on_the_results": {"notes": ["Within 1.5 eV of the Fermi level the density of states, per eV and atom and averaged over about 0.1 eV, is highest (2.58) at the upper end of that range. Within 1.5 eV of the Fermi level it is lowest (0.53) at +0.05 eV.", "The remaining notes are on the crystal's structure and ground state.", "The magnetic order is undecided, since the lowest states are too close to rank with confidence."]}, "run_times": {"this_property": ["Our DFT code, r²SCAN single point with density of states (36 atoms, 4×4×4 k-mesh, 7×7×7 k-mesh for the density of states, spin-polarised): 20 min on 16 vCPUs (AMD EPYC)."]}}